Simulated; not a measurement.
{"material": "amorphous SiO₂", "defect": "Ni in place of Si", "method": "These results are calculated by density functional theory, in the hybrid HSE06 unless a key names another functional. The film is modelled by 6 periodic cells, with no surface, which were chosen from 12 for a low energy, a wide gap and few dangling bonds. First the learned potential PET-MAD-S 1.6 quenched them from the melt at about 80 K/ps, with springs to keep hot anions from pairing. r²SCAN then aged each by keeping whichever of over 100 local disturbances lowered it, and r²SCAN+rVV10 relaxed it to zero stress. Plain r²SCAN then relaxed its atoms once more. Each site is a random Si atom of a cell. The film only relaxes about the defect, and isn't melted or annealed with it, so an impurity that was there during growth may be bonded otherwise. Our plane-wave PAW DFT code relaxed each charge at fixed volume and spin, first in r²SCAN (500 eV) from distorted starts and from the neighbouring charges' structures, and then in HSE06 (450 eV) from the best of those, at the k-point (¼, ¼, ¼), with Γ too for the band edges. Spin–orbit coupling and zero-point motion are left out. Charged cells have Kumagai and Oba's correction, and vertical levels that of Gake et al., both in our own code, with the film's dielectric constants from perturbation theory in r²SCAN, at Γ in one to three of its cells. A carrier that is trapped away from the defect gets a point charge of its own, even in a neutral cell. Where such a neutral has one pair and no spin, the defect's point charge is shifted by the dipole of the ions' moves. With a distant carrier the correction is rough, and can be off by more than the error stated below.", "known_error": "In our tests, mostly on vacancies, H and main-group guests in oxides and nitrides, a site's thermodynamic level in HSE06 moved by 0.05 eV in VASP at the same structures (root mean square), by 0.2 in a cell four times as large, and by 0.2 with 60% more starts, which moved a mean of six sites by 0.1. Most hardly moved, and a few by 1 eV or more. Those starts moved HSE06's vertical levels by 0.4 eV, and formation energies in both HSE06 and r²SCAN by 0.2, apart from two sites in Si₃N₄. Where we compared them, HSE06's gaps of such cells lay from about 1.5 eV under measured ones (SiO₂ and AlN) to about 1 over (Nb₂O₅), so whether a level near an edge is in a real film's gap isn't settled.", "check_against_measurements": "In HSE06, eleven vertical levels in amorphous oxides were 0.9 eV from measured absorption, photoemission and detrapping energies (root mean square), which misses our bar of 0.6, though an absorption also has the attraction that these leave out. The error in a change was 1.2 eV, against 2.1 for predicting none. HSE06's thermodynamic levels in two silicate glasses failed against redox potentials in melts: under 80% of pairs were in order, and changes were worse than predicting none. A melt compensates each charge and these cells don't, and the errors follow the defect's charge, by about 1 eV for each unit.", "warnings": ["Some of these results are doubtful; see the notes after them."], "definitions": "A level is the Fermi level at which two relaxed charges are equal in energy, whatever barrier lies between them. A vertical level keeps the atoms of its first charge, and has no attraction between electron and hole. Each method's edges are its own highest filled and lowest empty levels of the same cell with nothing added. They can be tail states, and they and the film's own traps can lie on the miscoordinated atoms that a fast quench leaves. U is the level at which a charge gains an electron less that at which it loses one. It is given only at sites where every carrier is on or beside the defect, and the spin on the Ni changes in both steps with no bond between anions made or broken, so its mean needn't be the difference of the mean levels. A carrier counts as spread if under about half of it lies in a sphere of 15 atoms' volume. So small a cell can't hold a shallow, hydrogen-like state. A state with no unpaired electron is spin-restricted. Each method has its own state of each charge, which is the lowest that it found before any correction, except that one with a spread carrier has to be 0.7 eV lower to count, and one with a carrier trapped elsewhere 0.5 eV. Charges that weren't tried can be lower, as the film itself can trap further carriers. A bond is any contact within 0.45 Å of the covalent radii's sum that no third atom bridges at over 80°. But two cations, or two anions, that have two N or O neighbours in common count as bonded only if they share a filled orbital near the gap. Formation energies have the Fermi level at the method's own valence edge, and exchange atoms with fcc Ni and Si. They leave out what the glass itself gained, where undoing the defect shows a gain. If the Ni held all the change, its formal valence would be the charge plus 4. An atom's spin or share is that in its Voronoi cell. Where a state lists contacts between the film's cations, two that have an N or O neighbour in common appear only if they share a filled orbital near the gap. A real bond can be missing from that list.", "charges_tried": ["+1", "0", "−1", "−2"], "charges_left_out_as_too_large_for_the_cell": ["−3"], "site": "6 of 6", "place_angstrom": [1.51, 4.69, 11.2], "bonds_of_the_Si_that_was_there_in_r2scan": "O at 1.61, O at 1.62, O at 1.62, O at 1.62 Å", "the_host_cells_atoms_by_number_of_bonds_in_r2scan": {"O": {"2": 72}, "Si": {"4": 36}}, "structure_before_relaxing_made_from_the_r2scan_host": {"lattice_angstrom": [[11.895, -0.315, -0.535], [-0.315, 11.763, -0.245], [-0.535, -0.245, 11.568]], "positions_angstrom": {"O1": [7.01, 2.31, 7.44], "O2": [3.79, 7.68, 5.48], "O3": [6.27, 6.72, 5.61], "O4": [5.13, 6.77, 0.76], "O5": [3.93, 9.84, 2.13], "O6": [6.2, 2.15, 0.77], "O7": [4.77, 0.91, 2.58], "O8": [8.99, 0.63, 6.83], "O9": [10.83, 5.07, 5.82], "O10": [11.4, 1.51, 8.77], "O11": [4.18, 3.23, 3.4], "O12": [0.66, 2.2, 5.0], "O13": [10.05, 10.08, 6.47], "O14": [0.04, 6.63, 8.41], "O15": [2.13, 10.5, 0.28], "O16": [8.41, 5.44, 6.81], "O17": [2.08, 1.24, 6.97], "O18": [3.14, 10.77, 6.29], "O19": [2.69, 3.73, 0.5], "O20": [10.22, 3.77, 8.01], "O21": [8.09, 3.7, -0.16], "O22": [11.34, 9.87, 0.41], "O23": [8.19, 1.07, -0.55], "O24": [7.39, 6.51, 1.95], "O25": [7.14, 1.1, 5.07], "O26": [2.71, 5.65, 10.67], "O27": [1.07, 5.8, 0.58], "O28": [11.13, 7.71, 5.82], "O29": [10.66, 0.18, 4.89], "O30": [2.34, 1.82, 2.39], "O31": [4.39, 5.68, 4.0], "O32": [10.57, 6.44, 10.13], "O33": [2.72, 7.92, 7.86], "O34": [10.15, 0.17, 10.63], "O35": [3.76, 1.35, 0.21], "O36": [8.92, 3.07, 5.81], "O37": [5.31, 3.92, 5.64], "O38": [3.78, 5.61, 7.1], "O39": [8.96, 4.37, 2.26], "O40": [5.44, 11.28, 0.52], "O41": [9.53, -0.34, 1.28], "O42": [0.64, 4.11, 9.96], "O43": [2.88, 8.02, 0.55], "O44": [6.59, 4.36, 3.34], "O45": [10.07, 8.13, 8.19], "O46": [5.7, 10.63, 5.77], "O47": [10.46, 4.79, 0.2], "O48": [4.04, 7.93, 10.1], "O49": [5.84, 2.22, 9.77], "O50": [2.49, 10.02, 9.41], "O51": [0.55, 3.34, 7.46], "O52": [8.44, 6.0, 4.28], "O53": [2.68, 3.6, 5.96], "O54": [6.37, 9.0, 1.28], "O55": [4.45, 3.1, 7.88], "O56": [3.46, 1.0, 4.77], "O57": [0.42, 8.62, 10.13], "O58": [10.0, 2.28, 0.91], "O59": [5.52, 7.82, 3.32], "O60": [1.1, 1.72, 0.12], "O61": [11.25, 7.17, 1.14], "O62": [8.12, 10.59, 4.76], "O63": [6.15, 10.86, 3.13], "O64": [8.51, 7.96, 6.07], "O65": [1.36, 9.08, 2.39], "O66": [5.13, 0.51, 7.88], "O67": [4.7, 9.65, 8.07], "O68": [0.16, 11.23, 9.79], "O69": [-0.16, 0.5, 3.05], "O70": [0.94, 11.39, 4.85], "O71": [10.65, 9.41, 2.6], "O72": [1.41, 6.48, 6.14], "Si73": [6.69, 2.12, 11.11], "Si74": [2.58, 0.16, 5.86], "Si75": [11.22, 7.31, 8.96], "Si76": [-0.22, 8.99, 2.05], "Si77": [2.59, 9.38, 1.37], "Si78": [11.45, 6.03, 0.0], "Si79": [4.05, 4.07, 6.67], "Si80": [5.48, 10.26, 1.8], "Si81": [9.93, 8.48, 6.62], "Si82": [5.12, 0.99, 1.01], "Si83": [1.14, 10.05, 10.3], "Si84": [6.65, 11.24, 4.6], "Si85": [9.39, 3.79, 0.82], "Si86": [8.01, 1.81, 6.27], "Si87": [10.57, 10.74, 1.59], "Si88": [7.88, 6.53, 5.71], "Si89": [9.61, 0.86, 0.18], "Si90": [4.62, 10.83, 6.95], "Si91": [9.32, 11.23, 5.64], "Si92": [5.01, 7.03, 4.63], "Si93": [6.11, 7.49, 1.82], "Si94": [2.91, 6.91, 6.63], "Si95": [7.85, 5.31, 2.94], "Si96": [2.47, 2.16, 0.8], "Si97": [-0.25, 3.35, 8.85], "Si98": [0.13, 0.71, 4.62], "Si99": [1.46, 2.62, 6.36], "Si100": [9.59, 4.33, 6.61], "Si101": [5.17, 4.27, 4.07], "Si102": [5.61, 2.02, 8.21], "Si103": [-0.3, 0.79, 10.53], "Si104": [3.52, 8.88, 8.88], "Si105": [3.64, 1.73, 3.36], "Si106": [3.45, 6.96, 11.27], "Si107": [-0.07, 6.61, 6.78], "Ni108": [1.51, 4.69, 11.2]}}, "gap_in_hse06_ev": 7.48, "gap_in_r2scan_ev": 6.37, "levels": [{"charges": "+1/0", "above_valence_edge_in_hse06_ev": 0.54, "below_conduction_edge_in_hse06_ev": 6.94, "above_valence_edge_in_r2scan_ev": 0.02, "notes_on_hse06": ["Here the spin changes on the atoms beside the Ni, and hardly on the Ni itself."]}, {"charges": "0/−1", "above_valence_edge_in_hse06_ev": 1.89, "below_conduction_edge_in_hse06_ev": 5.6, "above_valence_edge_in_r2scan_ev": 1.69, "notes_on_hse06": ["Here the spin changes on the atoms beside the Ni, and hardly on the Ni itself."]}, {"charges": "−1/−2", "above_valence_edge_in_hse06_ev": 5.37, "below_conduction_edge_in_hse06_ev": 2.11, "above_valence_edge_in_r2scan_ev": 4.84}], "vertical_levels": [{"from_charge": "+1", "to_charge": "0", "above_valence_edge_in_hse06_ev": 1.52, "below_conduction_edge_in_hse06_ev": 5.97}, {"from_charge": "0", "to_charge": "+1", "above_valence_edge_in_hse06_ev": -0.36, "below_conduction_edge_in_hse06_ev": 7.84, "notes_on_hse06": ["Here it lies within the valence band."]}, {"from_charge": "0", "to_charge": "−1", "above_valence_edge_in_hse06_ev": 2.74, "below_conduction_edge_in_hse06_ev": 4.74}, {"from_charge": "−1", "to_charge": "0", "above_valence_edge_in_hse06_ev": 1.1, "below_conduction_edge_in_hse06_ev": 6.39}, {"from_charge": "−1", "to_charge": "−2", "above_valence_edge_in_hse06_ev": 6.59, "below_conduction_edge_in_hse06_ev": 0.89}, {"from_charge": "−2", "to_charge": "−1", "above_valence_edge_in_hse06_ev": 4.17, "below_conduction_edge_in_hse06_ev": 3.32}], "states_in_hse06": [{"charge": "+1", "unpaired_electrons": 5, "carriers": "on or beside the defect", "lowest_of_the_charges_tried_at_fermi_levels": "below 0.54 eV", "formation_energy_in_r2scan_ev": 8.95, "correction_included_in_hse06_ev": 0.45, "bonds_of_the_added_Ni": "O at 1.75, O at 1.76, O at 1.85, O at 1.90 Å", "atoms_with_most_spin": [{"atom": "Ni108", "spin": 2.12}, {"atom": "O27", "spin": 0.91, "from_the_added_atom_angstrom": 1.9, "bonds": "Si at 1.71, Ni at 1.90 Å"}, {"atom": "O19", "spin": 0.91, "from_the_added_atom_angstrom": 1.8, "bonds": "Si at 1.71, Ni at 1.85 Å"}, {"atom": "O42", "spin": 0.42, "from_the_added_atom_angstrom": 1.8, "bonds": "Si at 1.63, Ni at 1.76 Å"}], "other_minima": [{"uncorrected_energy_over_this_in_hse06_ev": 0.16, "unpaired_electrons": 3}, {"uncorrected_energy_over_this_in_hse06_ev": 0.3, "unpaired_electrons": 1}, {"uncorrected_energy_over_this_in_hse06_ev": 0.34, "unpaired_electrons": 3}, {"uncorrected_energy_over_this_in_hse06_ev": 0.38, "unpaired_electrons": 1}, {"uncorrected_energy_over_this_in_hse06_ev": 0.47, "unpaired_electrons": 1}], "unpaired_electrons_tried_in_either_method": [1, 3, 5], "starts": {"HSE06": 10, "r²SCAN": 22}, "largest_force_ev_per_angstrom": 0.046, "relaxed_positions_of_atoms_that_moved_over_0.15_angstrom": {"O1": [7.0, 2.38, 7.3], "O7": [4.89, 1.05, 2.59], "O10": [11.25, 1.47, 8.81], "O11": [4.03, 3.3, 3.36], "O13": [9.88, 10.04, 6.65], "O19": [2.81, 3.6, 0.68], "O20": [10.1, 3.71, 7.93], "O26": [2.92, 5.73, 10.5], "O27": [1.15, 5.73, 0.8], "O29": [10.8, 0.04, 5.06], "O30": [2.36, 1.61, 2.42], "O32": [10.7, 6.36, 10.22], "O42": [0.36, 4.06, 10.03], "O45": [9.96, 8.0, 8.28], "O47": [10.63, 4.7, 0.37], "O48": [4.07, 8.11, 10.15], "O49": [5.99, 2.33, 9.69], "Si81": [9.83, 8.44, 6.72], "Si96": [2.48, 1.93, 0.85], "Si97": [-0.41, 3.28, 8.82], "Ni108": [1.68, 4.62, 11.05]}}, {"charge": "0", "unpaired_electrons": 4, "carriers": "on or beside the defect", "lowest_of_the_charges_tried_at_fermi_levels": "above 0.54 eV and below 1.89 eV", "formation_energy_in_r2scan_ev": 8.97, "bonds_of_the_added_Ni": "O at 1.76, O at 1.78, O at 1.78, O at 1.78 Å", "atoms_with_most_spin": [{"atom": "Ni108", "spin": 2.23}, {"atom": "O27", "spin": 0.55, "from_the_added_atom_angstrom": 1.8, "bonds": "Si at 1.64, Ni at 1.78 Å"}, {"atom": "O42", "spin": 0.4, "from_the_added_atom_angstrom": 1.8, "bonds": "Si at 1.62, Ni at 1.78 Å"}, {"atom": "O19", "spin": 0.35, "from_the_added_atom_angstrom": 1.8, "bonds": "Si at 1.61, Ni at 1.76 Å"}], "other_minima": [{"uncorrected_energy_over_this_in_hse06_ev": 0.11, "unpaired_electrons": 2}], "unpaired_electrons_tried_in_either_method": [0, 2, 4], "starts": {"HSE06": 2, "r²SCAN": 13}, "largest_force_ev_per_angstrom": 0.036, "relaxed_positions_of_atoms_that_moved_over_0.15_angstrom": {"O13": [9.94, 10.05, 6.6], "O19": [2.87, 3.62, 0.56], "O26": [2.81, 5.76, 10.49], "O27": [1.11, 5.82, 0.79], "O29": [10.76, 0.1, 5.02], "O30": [2.38, 1.65, 2.37], "O42": [0.4, 4.1, 10.02], "O48": [4.1, 8.07, 10.12]}}, {"charge": "−1", "unpaired_electrons": 3, "carriers": "on or beside the defect", "lowest_of_the_charges_tried_at_fermi_levels": "above 1.89 eV and below 5.37 eV", "formation_energy_in_r2scan_ev": 10.66, "correction_included_in_hse06_ev": 0.37, "bonds_of_the_added_Ni": "O at 1.80, O at 1.82, O at 1.82, O at 1.82 Å", "atoms_with_most_spin": [{"atom": "Ni108", "spin": 2.21}, {"atom": "O19", "spin": 0.19, "from_the_added_atom_angstrom": 1.8, "bonds": "Si at 1.58, Ni at 1.80 Å"}, {"atom": "O27", "spin": 0.19, "from_the_added_atom_angstrom": 1.8, "bonds": "Si at 1.58, Ni at 1.82 Å"}, {"atom": "O26", "spin": 0.18, "from_the_added_atom_angstrom": 1.8, "bonds": "Si at 1.58, Ni at 1.82 Å"}], "unpaired_electrons_tried_in_either_method": [1, 3], "starts": {"HSE06": 1, "r²SCAN": 15}, "largest_force_ev_per_angstrom": 0.02, "relaxed_positions_of_atoms_that_moved_over_0.15_angstrom": {"O7": [4.91, 1.02, 2.59], "O19": [2.91, 3.64, 0.62], "O20": [10.1, 3.69, 7.95], "O26": [2.87, 5.75, 10.46], "O27": [1.11, 5.91, 0.79], "O30": [2.39, 1.63, 2.35], "O42": [0.42, 4.09, 9.98], "O48": [4.15, 8.06, 10.11]}}, {"charge": "−2", "unpaired_electrons": 2, "carriers": "on or beside the defect", "lowest_of_the_charges_tried_at_fermi_levels": "above 5.37 eV", "formation_energy_in_r2scan_ev": 15.5, "correction_included_in_hse06_ev": 1.6, "bonds_of_the_added_Ni": "O at 1.91, O at 1.93, O at 1.93, O at 1.93 Å", "atoms_with_most_spin": [{"atom": "Ni108", "spin": 1.8}], "unpaired_electrons_tried_in_either_method": [0, 2], "starts": {"HSE06": 1, "r²SCAN": 14}, "largest_force_ev_per_angstrom": 0.034, "relaxed_positions_of_atoms_that_moved_over_0.15_angstrom": {"O1": [7.0, 2.38, 7.29], "O7": [4.94, 1.08, 2.58], "O10": [11.22, 1.31, 8.67], "O11": [3.97, 3.27, 3.43], "O13": [9.9, 10.04, 6.58], "O19": [2.99, 3.61, 0.58], "O20": [10.0, 3.56, 7.87], "O26": [3.04, 5.8, 10.33], "O27": [1.16, 6.0, 0.75], "O29": [10.74, 0.09, 4.99], "O30": [2.4, 1.58, 2.27], "O34": [10.25, 0.16, 10.79], "O35": [3.87, 1.17, 0.16], "O36": [8.87, 3.09, 5.59], "O39": [8.83, 4.28, 2.29], "O40": [5.61, 11.32, 0.58], "O42": [0.13, 3.97, 10.1], "O43": [3.02, 8.05, 0.48], "O44": [6.44, 4.4, 3.3], "O47": [10.52, 4.81, 0.39], "O48": [4.22, 8.17, 10.15], "O49": [6.01, 2.25, 9.68], "O51": [0.44, 3.22, 7.51], "O53": [2.59, 3.63, 6.08], "O60": [1.28, 1.66, -0.07], "O68": [0.06, 11.12, 9.73], "Si78": [11.55, 6.03, 0.11], "Si96": [2.61, 2.11, 0.7], "Si97": [-0.46, 3.22, 8.89], "Si101": [5.01, 4.29, 4.03], "Si106": [3.58, 7.01, 11.15], "Ni108": [1.63, 4.7, 11.06]}}], "notes_on_the_results": {"warnings": ["HSE06 often shares a hole between two O in silica, as at five of our six sites of Al there, where spin resonance finds it on one."]}}